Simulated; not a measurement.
{"formula": "MgCoSb", "space_group": "P4/nmm", "property": "magnetocrystalline anisotropy and orbital moments", "method": {"name": "r²SCAN with spin–orbit coupling, in the projected form, by second variation, summed by tetrahedra", "program": "dft", "known_error": "On 20 ferromagnetic metals in our tests, given their measured structures and orders, it had the measured easy direction for 16 and the anisotropy constant within a factor of two for 10, but another order can reverse its sign. r²SCAN has no unique form for spins that can tilt. On 60 random magnets with small cells, in the DFT code but with smearing, older PAW data and coarser k-meshes, the spin–orbit part in its multicollinear form, which we trust less, differed from the projected form's by a median of 21%, and had the other sign for 6. In the projected form, second variation came within 10% of self-consistent runs for 56 of the 58 of those that had both."}, "notes": ["The anisotropy is for 0 K, and includes the dipolar energy. We haven't tested the orbital moments against measurements.", "The remaining notes are on the crystal's structure and ground state.", "r²SCAN puts the magnetic metals Cr, Fe and Co too low in energy beside many of their compounds, so one that has been made can seem unstable, most of all where that element is among its competing phases.", "r²SCAN can give a metal moments that are too large, or that the real one lacks, and can choose the wrong order."], "structure": {"origin_choice": 2, "cell": {"a": 4.219, "c": 6.126}, "sites": [["Mg", "2c", 0.25, 0.25, 0.2795], ["Co", "2a", 0.75, 0.25, 0], ["Sb", "2c", 0.25, 0.25, 0.7568]], "relaxed_in": "r²SCAN", "starting_structure": "a calculated one from the Alexandria database"}, "values": {"anisotropy_constant_MJ_per_m3": -0.28, "anisotropy_energy_meV_per_magnetic_atom": -0.094, "easy_plane_at_right_angles_to": "c", "direction_is_clear_of_the_k_point_error": true, "orbital_moments_μB": {"spins along c": {"Co": 0.063}, "spins along a": {"Co": 0.055}}}, "ground_state": {"method": "r²SCAN", "program": "dft", "energy_above_hull_meV_per_atom": 97, "magnetic_order": "antiferromagnetic"}, "notes_on_the_results": {"notes": ["In the calculated order, spins are parallel out to 5.97 Å, and opposed in all of the Co–Co pairs at 6.13 Å and in none at 6.67 Å. The real crystal's pattern can be another.", "Spin–orbit coupling is added to the collinear state by second variation. In r²SCAN the spin moments within atomic spheres are Co ±1.02 μB.", "The spins lie in the plane at right angles to c. Along c they cost 0.094 meV per magnetic atom more, so K = −0.275 MJ/m³, to within about 0.060 from the k-points and how they are summed.", "In meV per magnetic atom, the energy along a less that along c is made of −0.089 from spin–orbit coupling in second variation with smearing, +0.007 from removing the smearing and −0.012 from the dipolar fields between the atoms (without a sample's shape). Half the change in each element's spin–orbit energy is Mg +0.000, Co −0.217, Sb +0.145. That splits what two elements cause together equally between them, and would add up to the first part if second order were exact.", "Orbital moments are means over a site's atoms, projected on orthogonalised (Löwdin) atomic orbitals, in second variation, and positive where parallel to the atom's spin.", "The dipolar part is summed over the spin density of the run without spin–orbit coupling. It leaves out each atom's field on itself, taking an atom to be all the points that lie nearest to it. With touching spheres as the atoms, it would be −0.011 meV per magnetic atom, in place of −0.012.", "In its projected form, r²SCAN sees the spin density only along the direction that is being tested, so a tilt of the spins away from that direction has no exchange field.", "The finest k-mesh has 1,944 points. The directions' energies are summed on it by tetrahedra, which have no smearing but converge more slowly with the k-mesh. The density, the spin and orbital moments and the elements' shares have a Gaussian smearing of 0.1 eV. The PAW data and the cutoff, of 561 eV, are the defaults of the DFT code."]}, "run_times": {"this_property": ["r²SCAN single point (12 atoms, 243 k-points, spin-polarised): 24 s on 4 vCPUs (Intel Xeon).", "NumPy and SciPy, dipolar sum over the spin density: 6 s on 4 vCPUs (Intel Xeon).", "r²SCAN single point with force-theorem magnetic anisotropy, continued from the converged state (12 atoms, 243 k-points, 1,944-point k-mesh for the non-self-consistent bands, spin-polarised): 4.9 min on 4 vCPUs (Intel Xeon).", "Together these used 22 vCPU-minutes."]}}